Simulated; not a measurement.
{"formula": "Cu11V6O26", "space_group": "P-1", "property": "vacancy", "of": {"defect": "Cu vacancy", "charge": 0}, "method": {"name": "r²SCAN supercell, relaxed in a fixed cell", "program": "dft", "known_error": "In 25 pure metals the vacancy's energy was 0.3 eV from the measured one on average and up to 1.1 eV off, and five vacancies other than O's in compounds with a gap were 0.2 to 1.1 eV too low; no alloy or metallic compound was checked, and of magnetic compounds only two oxides, whose O vacancies were 0.3 and 0.9 eV too high."}, "notes": ["Only the neutral defect was calculated, though in a crystal with a gap a charged one may cost less.", "An element's sites are numbered in the order in which the structure lists them.", "The remaining notes are on the crystal's structure and ground state.", "r²SCAN can choose the wrong magnetic order, or give one to a crystal that really has none."], "caution": "The crystal's structure or ground state is in some doubt; see the notes after the results.", "structure": {"cell": {"a": 8.046, "b": 8.13, "c": 8.207, "alpha": 106.15, "beta": 107.29, "gamma": 90.99}, "sites": [["Cu", "1a", 0, 0, 0], ["Cu", "2i", 0.1327, 0.7889, 0.257], ["Cu", "2i", 0.1365, 0.3759, 0.1444], ["Cu", "2i", 0.2792, 0.5796, 0.5095], ["Cu", "2i", 0.2796, 0.1625, 0.8571], ["Cu", "2i", 0.4962, 0.295, 0.6623], ["V", "2i", 0.0776, 0.191, 0.4386], ["V", "2i", 0.267, 0.5884, 0.9361], ["V", "2i", 0.4327, 0.0946, 0.2455], ["O", "2i", 0.0251, 1.0041, 0.2495], ["O", "2i", 0.0901, 0.7869, 0.4778], ["O", "2i", 0.1109, 0.3687, 0.3704], ["O", "2i", 0.114, 0.7273, 0.9934], ["O", "2i", 0.1808, 0.38, 0.9272], ["O", "2i", 0.2405, 0.1223, 0.073], ["O", "2i", 0.2604, 0.1853, 0.6113], ["O", "2i", 0.2686, 0.5963, 0.2789], ["O", "2i", 0.2838, 0.5728, 0.7359], ["O", "2i", 0.3755, 0.946, 0.3248], ["O", "2i", 0.3925, 0.9595, 0.8196], ["O", "2i", 0.4681, 0.6657, 0.0885], ["O", "2i", 0.49, 0.29, 0.4232]], "relaxed_in": "r²SCAN", "starting_structure": "a measured one from the Crystallography Open Database"}, "values": {"formation_energy_with_its_atom_put_in_its_element_eV": null, "element_as": null, "change_of_net_moment_muB": null}, "ground_state": {"method": "r²SCAN", "program": "dft", "energy_above_hull_meV_per_atom": 10, "magnetic_order": "antiferromagnetic"}, "notes_on_the_results": {"notes": ["Its energy isn't settled. It changes the moments of atoms over 5.2 Å away by up to 0.5 μB, so the supercell has left the crystal's magnetic state. In a supercell of 172 atoms that repeats every 10.9 Å, the calculation gave 2.37 eV for the vacancy on Cu1, against fcc Cu (space group Fm-3m). The cell's net moment changed by 3.00 μB. A lone vacancy's energy in this crystal may be very different, so nothing here counts as a value. A learned potential (PET-OMat) gave DFT its first guess. 12 further starting structures for DFT, on three of the sites, had a new bond between two of the vacancy's anions. Those gave no clearly lower form.", "The remaining notes are on the crystal's structure and ground state.", "In rougher runs, whose k-points may differ, another magnetic order lies only 1.9 meV per Cu above the one that is given, and has a gap in r²SCAN that is about 0.3 eV narrower.", "Without a U, the gap in r²SCAN of a compound with moments on an open d shell can be several times too narrow."]}, "run_times": {"this_property": ["Choice of a supercell: 2 s on 16 vCPUs (AMD EPYC).", "The learned potential PET-OMat, relaxations of a supercell with a vacancy (171 atoms, 6 defect positions): 14 min on 16 vCPUs (Intel Xeon).", "r²SCAN relaxation in a fixed cell, 22 runs (4 k-points, spin-polarised): from 2.0 min (172 atoms, 6 steps) to 14 min (171 atoms, 20 steps) on 16 vCPUs (AMD EPYC), summing to 2.4 h.", "r²SCAN single point, 16 runs (spin-polarised): from 26 s (86 atoms, 8 k-points) to 8.7 min (171 atoms, 12 k-points) on 16 vCPUs, summing to 48 min.", "Together these used 55 vCPU-hours.", "Its runs, timed or not, include those on the perfect crystal, but not any shared ones behind its element's energy."]}}